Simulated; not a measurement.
{"formula": "Sc2Cr3Ge4", "space_group": "P2_1/c", "property": "orbital make-up of the electronic states", "method": {"name": "r²SCAN, with Löwdin's projections of the states", "program": "our DFT code", "known_error": "In our tests on 61 crystals, our DFT code and VASP agreed within 0.05 eV on a centre and 1 point on a share nine times in ten, but another choice of orbitals often changes a share by 10 to 60% of itself, and typically moves a centre by 0.1 eV, or by 0.3 for an early metal's d and 0.7 for a metal's p."}, "notes": ["Our DFT code projects the states on free atoms' orbitals, made orthogonal by Löwdin's method, and our own script averages over energy, so counts and shares are approximate.", "A shell's centre is the mean energy of the middle 80% of its filled states, over all its element's atoms, and its marks are the means around their 10% and 90% points. Its count includes its share of the bonds, so a formally empty shell has one too.", "Energies are from the Fermi level, and states are counted down to −17 eV. A shell may have gaps between its marks, so its centre is a mean and needn't be a level. Weight in a distant band can pull a mark far out, and the centre too.", "Densities of states are of both spins, and are converged to about 5%, except beside narrow peaks and in dips. Those at the Fermi level are averaged over about 0.1 eV, so beside a steep edge they take in its tail.", "The rest of the states lies in shells that aren't named, such as most elements' outer s, or in no orbital, as between the atoms. Most metals' empty p shells aren't projected on, so their neighbours' counts and shares take in part of that weight.", "The d shell of Sc is wide enough to take in part of the neighbours' states, so its weight in the filled states and at the Fermi level can be too high.", "The remaining notes are on the crystal's structure and ground state.", "A non-collinear magnetic order, of which none was calculated, may be lower.", "r²SCAN can give a metal moments that are too large, or that the real one lacks, and can choose the wrong order.", "r²SCAN's large moments on Cr made several metals' volumes over 5% too large in our tests."], "caution": "The crystal's structure or ground state is in some doubt; see the notes after the results.", "structure": {"cell": {"a": 6.851, "b": 6.864, "c": 6.699, "beta": 109.81}, "sites": [["Sc", "4e", 0.3098, 0.1755, 0.4404], ["Cr", "2a", 0, 0, 0], ["Cr", "4e", 0.2549, 0.6582, 0.2535], ["Ge", "4e", 0.0022, 0.6349, 0.8656], ["Ge", "4e", 0.4134, 0.5461, 0.6479]], "relaxed_in": "r²SCAN", "starting_structure": "a calculated one from the Alexandria database"}, "values": {"filled_shells": {"Sc 3d": {"electrons_per_atom": 1.9, "centre_eV": -2.26, "lower_mark_eV": -6.8, "upper_mark_eV": -0.4}, "Cr 3d": {"electrons_per_atom": 5.1, "centre_eV": -2.13, "lower_mark_eV": -4.5, "upper_mark_eV": -0.6}, "Ge 4s": {"electrons_per_atom": 1.4, "centre_eV": -9.25, "lower_mark_eV": -11.0, "upper_mark_eV": -5.7}, "Ge 4p": {"electrons_per_atom": 3.1, "centre_eV": -3.29, "lower_mark_eV": -6.3, "upper_mark_eV": -1.1}}, "states_at_the_fermi_level_per_eV_per_atom": 0.5, "mean_states_per_eV_per_atom_in_ranges_from_the_fermi_level": {"−1.5 to 0 eV": 0.62, "−0.3 to 0 eV": 0.45, "0 to 0.3 eV": 0.52, "0 to 1.5 eV": 0.6}, "shares_at_the_fermi_level_percent": {"Cr 3d": 48, "Sc 3d": 27, "Ge 4p": 18, "Ge 4s": 2, "the rest": 5}, "states_at_the_fermi_level_per_eV_per_atom_of_its_element": {"Sc 3d": 0.61, "Cr 3d": 0.72, "Ge 4s": 0.017, "Ge 4p": 0.2}}, "ground_state": {"method": "r²SCAN", "program": "our DFT code", "energy_above_hull_meV_per_atom": 0, "magnetic_order": "antiferromagnetic", "kind_of_order_is_decided_in_this_method": false}, "notes_on_the_results": {"notes": ["Within 1.5 eV of the Fermi level the density of states, per eV and atom and averaged over about 0.1 eV, is highest (0.81) at −1.10 eV. Within 1.5 eV of the Fermi level it is lowest (0.45) at −0.25 eV.", "The remaining notes are on the crystal's structure and ground state.", "The magnetic order is undecided, since the lowest states are too close to rank with confidence.", "In its magnetic order, a distortion shifts atoms by up to 0.09 Å, which is averaged out in the structure that is given."]}, "run_times": {"this_property": ["Our DFT code, r²SCAN single point with density of states (18 atoms, 180 k-points, 1,100-point k-mesh for the density of states, spin-polarised): 16 min on 16 vCPUs (Intel Xeon)."]}}